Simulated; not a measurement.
{"film": "TiSi", "face": "TiSi(210)", "precursor": "TiI4", "co_reactants": ["SiH2Cl2"], "about": "A calculated cycle of thermal atomic layer deposition (ALD), in growth on one face of the film itself, so it says nothing of nucleation on another material. Its values are calculated, and use a measurement only where they say so. The precursor and the process may never have been tried, and volatility wasn't calculated. * marks an adsorbed species, (g) a gas and (s) a solid. Formulas show which atoms are joined, and no multiple bonds.", "caveat": "In rev-vdW-DF2's tests of this slab with Cl, CO and an adatom, a finer k-mesh than the energies' moved an energy of adsorption by up to 0.005 eV (0.3%), a wider cell (where the site was the same) by 0.006 eV (0.4%), and more held layers by 0.03 eV (1.6%), where the percentages are of those energies' mean size.", "series": ["Thermal ALD on TiSi(210) with SiH2Cl2, in which the metal's precursor changes", "Thermal ALD on TiSi(210) from TiI4, in which the co-reactant changes", "Thermal ALD from TiI4 and SiH2Cl2, in which the film or its face changes"], "conditions": "TiI4 at 10 Pa for 2 s, then SiH2Cl2 at 100 Pa for 10 s, each followed by 5 s in vacuum.", "method": {"slab": "The slab was cut from the crystal at rev-vdW-DF2's lattice (a = 6.520, b = 3.632, c = 4.994 Å), and is 8.2 Å thick, with its lowest 56% of atoms held and Si outermost. In rev-vdW-DF2 it had the lowest surface energy of 38 endings of 9 low-index faces that aren't polar, each in its smallest cell, at chemical potentials midway between those of the film's equilibria with its two neighbouring solids.", "dft": "Plane-wave PAW DFT in our DFT code. Each adsorbed fragment and each step was calculated alone on a slab about 11 to 14 Å wide. Learned potentials proposed poses and paths, and rev-vdW-DF2 gave the structures and the adsorbates' harmonic vibrations. r²SCAN+rVV10, optB88-vdW and RPBE are single points on those. optB88-vdW is close kin to rev-vdW-DF2, so their agreement shows little. RPBE has no dispersion, and can leave a molecule unbound on those structures, which acts as a false barrier to its landing, so its kinetics means little for bulky precursors.", "network": "The steps were listed by rule: the loss of each ligand, the scissions of small fragments, chosen transfers of H and of ligands, and the ways to volatile products. A step outside that list may be faster. A metal complex or silane that any of our cycles doses is taken only in the pose in which it lands, even where a step makes it on the face. Some have a form that is lower by 0.2 to about 2 eV, so such a step can be far too slow.", "rates": "Harmonic transition-state theory, on the adsorbates' own modes less a saddle's lowest, with those under 50 cm⁻¹ raised to that, and ideal gases with their full entropy. There's no tunnelling, and equivalent paths count once. Diffusion and a molecule's landing in its adsorbed state are assumed to have no barrier. An atom joins or leaves a solid, with no barrier, as a bare adatom. On a flat face a lone one usually lies well above the solid, so the last ligand may leave more easily at a real step or island. A metal atom can also do so with one of the face's O, as at a kink, and in a further run with one halogen. Either can give etching, which may or may not be real. Where DFT's layers of a compound film's own elements, or of Al or Zn, gather into islands, atoms also pass straight between those and the solids, which can speed etching as well as growth, though a step's values are a lone adatom's. Other atoms first have to leave theirs.", "simulation": "Our own mean-field rate equations, with 15 sites a nm² and nothing fitted to measurements, ran from the clean face for up to 100 cycles. Residues can go on building up for thousands, so even a growth that isn't marked as still changing may later fall, or stop. By-products never return, one with a metal, Si or B but no C or H leaves no faster than its vapour pressure in that functional allows (where it isn't also a reactant, and the calculated solids and 100 Pa of O2 can make it up; RPBE's is often many powers of ten above the others', and can give false etching), and the face keeps its structure. In a cycle, residues stay on top and block the face, and a solid that their chemical potentials favour is only noted. The precursor was also run by itself, on the steps that all its cycles on this face share, and once more with its metal's carbides, nitrides, oxides and phosphides free to grow and one atomic layer of the film within reach. Any carbon of its own can also become graphite, with no barrier, in a third such run, and in no other. In those three its own O, and its N except on a nitride, are crowded as its other fragments are. No other solid has a surface of its own, so the model can miss the growth of an oxide that ends a real window. The cycles ended sooner only where they repeated exactly, or were very slow to integrate. Any others are marked as still changing if their deposit varied by over 5% plus 0.005 atoms a nm² in the last 30, unless they swing. A swing's mean can depend on the time steps. The metal and each calculated compound of the film's two elements can grow, with no barrier to nucleation or to mixing, though a bare metal atom reaches a compound only through its pure solid, and one atomic layer of the earlier film can react in each cycle, or in the whole of a reactant's run by itself. Many windows rest on that depth. Si or B that nothing takes up stays adsorbed, so its dose limits itself by assumption. Bare foreign adatoms that are under 1e-20 a site name no solid, unless the face also holds islands of them, or bare carbon chains. A gas whose solids weren't calculated is assumed to have another halide's vapour pressure: TiI3 takes TiBr3's. In rev-vdW-DF2 at 300 °C, 37 pairs of one metal's like chlorides, bromides and iodides, of which at least one was under 100 Pa, differed by a mean 0.8 powers of ten (6% of the free energy of vaporisation), and Mo's and Rh's fluorides by up to 4.", "crowding": "A fragment's binding weakens as in DFT's layers of it, or of one with the same two or more atoms other than H, and steeply beyond the densest, which a small cell can make too sharp for a large ligand. Any other, and NH3, is raised by the layer's spreading pressure times its van der Waals footprint, and if it's volatile by at most its binding. Any attraction in DFT's layers is left out, unless single atoms gather into islands. A gas with a calculated vapour pressure counts as volatile above 1e-4 Pa, a sharp switch that can itself start or stop the growth. Only this cycle's own layers lend their curves, so another cycle on this face may crowd the same fragment differently. A molecule that may lie on top of the layer takes almost no room, so one that evaporates slowly can pile up past a layer. A metal complex's saddle is raised as its reactants are, and any other by the mean of its two sides. There are no hydrogen bonds between unlike species, so NH3 and H2O are hindered too much. In 5678 of our rev-vdW-DF2 calculations of a fragment or a saddle in a layer of another, made after this rule was chosen, the mean rise was 0.52 eV, and 0.80 eV by this rule, whose mean error was 0.50 eV (77% of the rises' mean size). 40% of those layers were of O, CO, Cl or F, and 75% on pure metals. A full layer can jam, since a step's products need their whole size in it, which can give a false lack of growth. Growth can be very sensitive to those sizes: making one residue 7% smaller cut one cycle's a hundredfold, and giving fragments that differ only in H their own sizes, in place of one, moved some onsets by over 200 K, in several functionals alike. The model also assumes that H crowds only H, that bare metal atoms crowd only each other, that a co-reactant's own O, N, halogen, Si, B, Al or Zn species crowd only each other (but for O beside a halide or oxide precursor), and that all the rest crowd each other. In DFT's layers those groups do crowd each other. The assumption stands in for a real layer's defects and for reactions on top of it, so the groups' amounts can add up to more than a real face holds. One further run has a single group."}, "checks_against_measurements": ["This model missed our pass mark against published processes (70% of each outcome right, and temperatures within 50 K, better than guessing their median and 75% in order). So did an earlier version, whose cases guided its changes. It ran at its own doses, on flat faces, and is fitted to no case, but wasn't built blind to any. Growth counted, self-limited or not, at any temperature that the paper tried, unless one foreign solid stayed favoured. The figures are rev-vdW-DF2's. Its new cases are too few for a pass. Of 6 processes that grew the metal, it grew it in 3, but all of those are just old cases with one more dose. In 6 that grew an oxide or a nitride, it grew no metal, but nothing else either. For 7 precursors, its temperatures of decomposition were a mean 219 K from the published ones (42% of the absolute temperature; +162 K with its sign), or 120 K (23%; +40 K) if their carbon can become graphite, against 85 K for guessing their median. Many of the published ones are only upper bounds, and one is disputed. On the old cases, which are no test of the changes, it grew the metal in 19 of the 24 that did (RPBE in 4, and rev-vdW-DF2 in 2 if every adsorbate crowds every other), and wrongly in 3 of the 11 that didn't. It was off by 78 K (16%; +58 K) in 18 lowest reported temperatures of growth, against 47 K for guessing, and by 267 K (50%; +255 K) in 8 of decomposition, or 126 K (24%; +37 K) with graphite, against 86 K. Temperatures outside 50 to 650 °C count as those ends, and without graphite 9 of the 15 precursors didn't decompose below 650 °C. Most of the processes that grew the metal burn the ligands of Ru, Rh or Ir, and none confirms the model's growth from a chloride, or of a silicide or an aluminide.", "The model also missed our pass mark on published processes for Co, Cu, Ni, Pt, W and four nitrides, with no silicide or aluminide among them. They were listed beforehand, but the model was then changed after runs on closely related cycles, and a few weren't calculated. In rev-vdW-DF2 it grew the metal in 13 of 15 that did (7 if every adsorbate crowds every other, and 4 in RPBE), though two of those were only a Cu precursor's own decomposition. The count stayed at 13 until more of nitrogen's steps were added, which made it 14, but that came after these results had been seen, so the gain is no test. It grew the metal in just 2 of 12 more that had been set aside as poorer tests. It grew a conducting nitride in 2 of 10 that did, and only from 450 °C. Of 28 that gave an oxide, another nitride or nothing, it wrongly grew the conductor in 11 (4 with that crowding), and nothing in 14. With O₂ or O₃ as the only co-reactant, all 12 processes of Co, Cu, Ni and W really gave oxides, but it gave the metal in 7. It was off by a mean 122 K (23% of the absolute temperature; +89 K with its sign) in 11 lowest reported temperatures of growth, most of all on the nitrides, against 79 K for guessing their median. In 11 temperatures of decomposition, many only bounds and none on Cu or Ni, it was off by 264 K (51%; +264 K), or 135 K (26%; +84 K) with graphite, against 66 K. Those figures count as 650 °C the 2 that didn't grow below that, and the 7 that didn't decompose (1 with graphite).", "Against the tabulated enthalpies of 26 whole reactions of 12 precursors (halides, carbonyls and RuO₄), for each molecule of precursor, the mean absolute error was 1.57 eV (47% of the mean size) in rev-vdW-DF2, 1.59 (47%) in r²SCAN+rVV10, 1.94 (57%) in optB88-vdW and 1.76 (52%) in RPBE. Every one was too far uphill in every method, so the methods' spread doesn't show this error. VASP repeated three of them in all but RPBE, and was a further 0.05 to 0.36 eV uphill (2% to 13% of the error). In rev-vdW-DF2, 93 differences between them of over 0.3 eV (5.1 on average) were 15% off, and 95% had the right sign. So rev-vdW-DF2 missed our pass mark (0.5 eV and 15%). For 3 that burn two precursors' ligands, the mean absolute error was 5.53 eV (8.9% of the mean size) in rev-vdW-DF2, 4.46 (7.1%) in r²SCAN+rVV10, 5.67 (9.1%) in optB88-vdW and 4.88 (7.8%) in RPBE. So rev-vdW-DF2 missed our pass mark (the same).", "Against 15 barriers of small molecules on Ru, Rh, Ir and NiAl, derived from measurements (three are those of functionals that match molecular beams, one of them RPBE), the mean absolute error was 0.41 eV (46% of the mean size) in rev-vdW-DF2, 0.50 (55%) in r²SCAN+rVV10, 0.35 (39%) in optB88-vdW and 0.16 (18%) in RPBE. On average rev-vdW-DF2 put the 7 from the gas 0.56 eV (77%) too low, the 5 splittings on the surface 0.29 eV (31%) too low and the 3 recombinations 0.28 eV (22%) too high. In rev-vdW-DF2, 29 differences between them of over 0.2 eV (0.87 on average) were 58% off, and 86% had the right sign. So rev-vdW-DF2 missed our pass mark (0.2 eV and 25%, with differences under 50% off and 85% right in sign). RPBE met it. Trends between faces are barely tested. No measured case had a halogen, a precursor or a large ligand, or was on Mo or a silicide.", "Against 9 binding energies of H, O and small molecules on Ru, Rh and Ir, derived from measurements, the mean absolute error was 0.33 eV (29% of the mean size) in rev-vdW-DF2, 0.49 (43%) in r²SCAN+rVV10, 0.33 (29%) in optB88-vdW and 0.29 (25%) in RPBE. In rev-vdW-DF2, all of them were too strong. RPBE's error is mostly that of NH₃ and two alkanes, which it binds too weakly or not at all. In rev-vdW-DF2, 7 differences between them of over 0.2 eV (0.61 on average) were 25% off, and 100% had the right sign. So rev-vdW-DF2 missed our pass mark (0.2 eV and 25%, with differences under 50% off and 85% right in sign). Trends between faces are barely tested. No measured case had a halogen, a precursor or a large ligand, or was on Mo or a compound."], "this_network": {"fragments": 48, "steps": {"with a saddle": 54, "with no saddle on their lowest proposed path": 9, "with an estimated top": 2, "dropped, since a fragment of theirs falls apart by itself": 3}, "layers": 8}, "how_steps_are_given": "Each functional's list is the reaction energy and the barrier (electronic, in eV), and log10 of the rate constant per second at 200, 300 and 400 °C. All are for the bare face, and count from reactants that lie apart, so crowding changes them. A rate is the constant times each reactant's coverage, and a landing's is for one site at its dose's pressure. The bonds and the prefactor are rev-vdW-DF2's, and the prefactor goes with the electronic barrier at 300 °C. The lists of fastest steps rank only scissions, chosen transfers and desorption, and not additions or most other reverse steps, which may be faster.", "cycle": {"simulation": "rev-vdW-DF2's at 425 °C", "outcome": "self-limited growth, off the film's composition", "its last cycle's balance for each Ti atom, to two figures, without traces but with side reactions, which an endless supply of gas can make huge": "6.9 TiI4(g) + 11000 SiH2Cl2(g) → 0.98 TiSi2(s) + 5.9 TiI3(g) + 0.25 SiI4(g) + 6.7 SiHCl3(g) + 11000 SiCl2(g) + 2.1 SiI2(g) + 0.38 SiH3Cl(g) + 11000 H2(g) + 0.13 I2(g) + 2.3 HCl(g) + 4.4 HI(g) + 0.071 I(g)", "doubt": "For its gases to leave at 425 °C, the model's crowding has to weaken their binding: TiI3's by at least 1.1 eV. On a real face they may stay, or react in another way.", "route": "One closed route along that cycle's net flows, for one unit of TiSi2. Others run beside it, so its net reaction needn't be the balance.", "net": {"reaction": "TiI4(g) + 6 SiH2Cl2(g) → TiSi2(s) + 4 SiHCl3(g) + 2 H2(g) + 4 HI(g)", "electronic energy, and free energy at 200, 300 and 400 °C with each gas at 1 bar, in eV": {"rev-vdW-DF2": [2.27, 0.64, 0.35, 0.06], "r²SCAN+rVV10": [2.57, 0.93, 0.65, 0.35], "optB88-vdW": [2.94, 1.3, 1.02, 0.72], "RPBE": [2.79, 1.15, 0.86, 0.57]}, "agreement": "The functionals agree on the sign at 300 °C, where they differ by up to 0.67 eV, or 93% of its mean size.", "by_other_methods": {"about": "Enthalpy at 298 K, partly from measurement. The gases and the solid's free atoms are in each method, in Gaussians, with rev-vdW-DF2's vibrations. The atoms condense by their elements' measured enthalpies of sublimation (CRC Handbook, 2000), and a compound forms from its elements in rev-vdW-DF2. It has no spin–orbit coupling, whose lowering of a heavy atom would put deposition further downhill. No rate or simulation uses it. Against the tabulated enthalpies of 12 reductions of gaseous halides and oxides by H₂, the mean absolute error was 0.46 eV (20% of the mean size) in ωB97M-V, 0.55 (23%) in ωB97M(2) and 0.35 (15%) in CCSD(T). So ωB97M-V missed our pass mark (0.5 eV and 15%). On the 26 reactions by which the slabs' methods were checked, the mean absolute error was 0.72 eV (21% of the mean size) in ωB97M-V, 0.85 (25%) in ωB97M(2) and 0.32 (9.4%) in CCSD(T). On the 3 that burn ligands, the mean absolute error was 1.68 eV (2.7% of the mean size) in ωB97M-V, 1.68 (2.7%) in ωB97M(2) and 0.32 (2.1%) in CCSD(T) (on the 1 that gave a value). No scored case had Rh or Ir.", "enthalpy_at_25_°C_eV": {"CCSD(T)": 1.61, "ωB97M-V": 0.88, "ωB97M(2)": 1.94}}}, "doses": [{"dose": "TiI4", "sum": "TiI4(g) → TiI3* + I*", "steps": [{"step": "TiI4(g) → TiI4*", "rev-vdW-DF2": [-3.12, 0.0, 3.5, 3.5, 3.5], "r²SCAN+rVV10": [-3.07, 0.0, 3.5, 3.5, 3.5], "optB88-vdW": [-3.03, 0.0, 3.5, 3.5, 3.5], "RPBE": [-1.05, 0.0, 3.5, 3.5, 3.5]}, {"step": "TiI4* → TiI3* + I*", "rev-vdW-DF2": [-0.17, 0.02, 12.2, 12.2, 12.3], "r²SCAN+rVV10": [-0.25, 0.02, 12.2, 12.2, 12.3], "optB88-vdW": [-0.19, 0.02, 12.2, 12.2, 12.3], "RPBE": [-0.34, 0.02, 12.2, 12.3, 12.3], "bonds_at_the_saddle": "Ti–I 3.19 Å", "log10_prefactor": 12.4}]}, {"dose": "SiH2Cl2", "sum": "TiI3* + 6 SiH2Cl2(g) + I* → TiSi2(s) + 4 SiHCl3(g) + 2 H2(g) + 4 HI(g)", "steps": [{"step": "SiH2Cl2(g) → SiH2Cl2*", "times": "6", "rev-vdW-DF2": [-1.51, 0.0, 4.9, 4.9, 4.8], "r²SCAN+rVV10": [-1.48, 0.0, 4.9, 4.9, 4.8], "optB88-vdW": [-1.44, 0.0, 4.9, 4.9, 4.8], "RPBE": [-0.38, 0.0, 4.5, 3.9, 3.6]}, {"step": "TiI3* → TiI2* + I*", "rev-vdW-DF2": [0.55, 0.55, 7.1, 8.0, 8.7], "r²SCAN+rVV10": [0.63, 0.63, 6.4, 7.4, 8.2], "optB88-vdW": [0.56, 0.56, 7.3, 8.3, 8.9], "RPBE": [0.46, 0.46, 8.2, 8.9, 9.4], "bonds_at_the_saddle": "Ti–I 4.61 Å", "log10_prefactor": 12.8}, {"step": "SiH2Cl2* → SiHCl2* + H*", "times": "6", "rev-vdW-DF2": [-0.18, 0.01, 13.0, 13.1, 13.1], "r²SCAN+rVV10": [-0.15, 0.03, 13.0, 13.0, 13.0], "optB88-vdW": [-0.2, 0.02, 13.0, 13.0, 13.0], "RPBE": [-0.14, 0.02, 13.0, 13.0, 13.0], "bonds_at_the_saddle": "Si–H 1.85 Å", "log10_prefactor": 13.2}, {"step": "SiHCl2* → SiHCl* + Cl*", "times": "2", "rev-vdW-DF2": [-0.05, 0.15, 11.5, 11.7, 11.9], "r²SCAN+rVV10": [-0.05, 0.2, 10.9, 11.2, 11.5], "optB88-vdW": [-0.08, 0.13, 11.6, 11.8, 12.0], "RPBE": [-0.14, 0.16, 11.3, 11.6, 11.8], "bonds_at_the_saddle": "Cl–Si 2.80 Å", "log10_prefactor": 13.0}, {"step": "SiHCl2* → SiCl2* + H*", "times": "4", "rev-vdW-DF2": [0.12, 0.51, 8.5, 9.4, 10.0], "r²SCAN+rVV10": [0.2, 0.47, 8.9, 9.7, 10.3], "optB88-vdW": [0.19, 0.58, 7.7, 8.7, 9.4], "RPBE": [0.23, 0.36, 10.0, 10.6, 11.0], "bonds_at_the_saddle": "Si–H 2.01 Å", "log10_prefactor": 13.8}, {"step": "TiI2* → TiI* + I*", "rev-vdW-DF2": [0.98, 0.2, 2.4, 4.0], "r²SCAN+rVV10": [0.88, 1.14, 0.8, 2.9, 4.4], "optB88-vdW": [0.98, 1.18, 0.4, 2.6, 4.1], "RPBE": [0.99, 1.25, -0.4, 1.9, 3.6], "bonds_at_the_saddle": "Ti–I 4.50 Å", "log10_prefactor": 12.9}, {"step": "SiHCl* → SiH* + Cl*", "times": "2", "rev-vdW-DF2": [0.0, 0.05, 12.2, 12.3, 12.3], "r²SCAN+rVV10": [0.05, 0.15, 11.2, 11.4, 11.6], "optB88-vdW": [-0.03, 0.08, 12.0, 12.1, 12.2], "RPBE": [0.02, 0.18, 10.8, 11.2, 11.4], "bonds_at_the_saddle": "Si–Cl 2.88 Å", "log10_prefactor": 12.7}, {"step": "SiCl2* + Cl* → SiCl3*", "times": "4", "rev-vdW-DF2": [0.13, 0.25, 9.8, 10.2, 10.6], "r²SCAN+rVV10": [0.04, 0.21, 10.2, 10.6, 10.9], "optB88-vdW": [0.14, 0.24, 9.8, 10.3, 10.6], "RPBE": [0.04, 0.15, 10.8, 11.1, 11.3], "bonds_at_the_saddle": "Si–Cl 2.85 Å", "log10_prefactor": 12.4}, {"step": "TiI* → Ti* + I*", "rev-vdW-DF2": [1.01, 1.01, 2.1, 3.8, 5.1], "r²SCAN+rVV10": [1.16, 1.16, 0.8, 2.8, 4.2], "optB88-vdW": [1.04, 1.04, 2.0, 3.8, 5.1], "RPBE": [1.16, 1.16, 0.7, 2.9, 4.4], "bonds_at_the_saddle": "Ti–I 5.02 Å", "log10_prefactor": 12.7}, {"step": "SiH* → Si* + H*", "times": "2", "rev-vdW-DF2": [-0.08, 0.28, 10.8, 11.2, 11.5], "r²SCAN+rVV10": [-0.12, 0.32, 10.4, 10.9, 11.3], "optB88-vdW": [-0.01, 0.36, 9.9, 10.5, 10.9], "RPBE": [-0.06, 0.32, 10.3, 10.8, 11.2], "bonds_at_the_saddle": "Si–H 2.03 Å", "log10_prefactor": 13.7}, {"step": "SiCl3* + H* → SiHCl3*", "times": "4", "rev-vdW-DF2": [0.38, 0.4, 8.6, 9.3, 9.8], "r²SCAN+rVV10": [0.33, 0.36, 9.0, 9.7, 10.2], "optB88-vdW": [0.41, 0.43, 8.3, 9.1, 9.6], "RPBE": [0.35, 0.38, 8.8, 9.5, 10.0], "bonds_at_the_saddle": "Si–H 1.83 Å", "log10_prefactor": 12.8}, {"step": "SiHCl3* → SiHCl3(g)", "times": "4", "rev-vdW-DF2": [1.45, 1.45, 1.7, 4.3, 6.1], "r²SCAN+rVV10": [1.39, 1.39, 2.4, 4.8, 6.5], "optB88-vdW": [1.4, 1.4, 2.3, 4.8, 6.5], "RPBE": [0.21, 0.21, 13.0, 13.1, 13.1], "log10_prefactor": 17.1}, {"step": "2 H* → H2*", "times": "2", "rev-vdW-DF2": [0.11, 0.74, 6.3, 7.6, 8.5], "r²SCAN+rVV10": [0.14, 0.79, 5.8, 7.2, 8.2], "optB88-vdW": [0.07, 0.74, 6.3, 7.6, 8.6], "RPBE": [-0.01, 0.69, 6.8, 8.0, 8.9], "bonds_at_the_saddle": "H–H 1.36 Å", "log10_prefactor": 14.1}, {"step": "H2* → H2(g)", "times": "2", "rev-vdW-DF2": [0.38, 0.38, 11.3, 11.9, 12.2], "r²SCAN+rVV10": [0.42, 0.42, 10.9, 11.5, 12.0], "optB88-vdW": [0.36, 0.36, 11.6, 12.1, 12.4], "RPBE": [0.17, 0.17, 13.0, 13.1, 13.1], "log10_prefactor": 15.2}, {"step": "H* + I* → HI*", "times": "4", "rev-vdW-DF2": [1.16, 1.3, 0.0, 2.5, 4.2], "r²SCAN+rVV10": [1.34, -0.3, 2.2, 3.9], "optB88-vdW": [1.14, 1.29, 0.2, 2.6, 4.3], "RPBE": [0.94, 1.08, 2.4, 4.4, 5.8], "bonds_at_the_saddle": "I–H 1.68 Å", "log10_prefactor": 13.9}, {"step": "HI* → HI(g)", "times": "4", "rev-vdW-DF2": [0.67, 0.67, 8.3, 9.4, 10.1], "r²SCAN+rVV10": [0.69, 0.69, 8.1, 9.2, 10.0], "optB88-vdW": [0.7, 0.7, 8.0, 9.2, 10.0], "RPBE": [0.19, 0.19, 13.0, 13.1, 13.1], "log10_prefactor": 15.3}, {"step": "Ti* → Ti(s)", "reaction_energy_eV": {"rev-vdW-DF2": -1.12, "r²SCAN+rVV10": -0.99, "optB88-vdW": -1.12, "RPBE": -1.08}}, {"step": "1/2 Ti(s) + Si* → 1/2 TiSi2(s)", "times": "2", "reaction_energy_eV": {"rev-vdW-DF2": -1.04, "r²SCAN+rVV10": -1.15, "optB88-vdW": -0.98, "RPBE": -1.05}}]}]}, "competing_reactions": {"fastest_steps_of_each_reactant_and_ligand": {"TiI4*": [{"step": "TiI4* → TiI3* + I*", "values": "as above"}, {"step": "TiI4* + Si* → TiI3* + SiI*", "rev-vdW-DF2": [0.05, 0.21, 10.0, 10.4, 10.7], "r²SCAN+rVV10": [0.02, 0.29, 9.1, 9.7, 10.1], "optB88-vdW": [0.01, 0.22, 9.9, 10.3, 10.6], "RPBE": [-0.16, 0.34, 8.6, 9.3, 9.7], "bonds_at_the_saddle": "Ti–I 3.24 Å, I–Si 3.19 Å", "log10_prefactor": 12.3}, {"step": "TiI4* + SiH3* → TiI3* + SiH3I*", "rev-vdW-DF2": [-0.06, 0.41, 8.4, 9.2, 9.7], "r²SCAN+rVV10": [-0.15, 0.49, 7.5, 8.5, 9.1], "optB88-vdW": [-0.08, 0.37, 8.8, 9.5, 10.0], "RPBE": [-0.28, 0.57, 6.7, 7.8, 8.5], "bonds_at_the_saddle": "Ti–I 3.19 Å, I–Si 3.49 Å", "log10_prefactor": 12.8}, {"step": "TiI4* → TiI4(g)", "rev-vdW-DF2": [3.12, 3.12, -14.9, -9.2, -5.4], "r²SCAN+rVV10": [3.07, 3.07, -14.3, -8.8, -5.0], "optB88-vdW": [3.03, 3.03, -13.9, -8.4, -4.7], "RPBE": [1.05, 1.05, 7.2, 9.0, 10.2], "log10_prefactor": 18.2}], "SiH2Cl2*": [{"step": "SiH2Cl2* → SiHCl2* + H*", "values": "as above"}, {"step": "SiH2Cl2* → SiH2Cl* + Cl*", "rev-vdW-DF2": [-0.32, 0.14, 11.3, 11.5, 11.7], "r²SCAN+rVV10": [-0.29, 0.11, 11.5, 11.7, 11.8], "optB88-vdW": [-0.39, 0.16, 11.1, 11.4, 11.5], "RPBE": [-0.41, 0.04, 12.3, 12.4, 12.4], "bonds_at_the_saddle": "Si–Cl 2.73 Å", "log10_prefactor": 12.7}, {"step": "SiH2Cl2* → SiH2Cl2(g)", "rev-vdW-DF2": [1.51, 1.51, 1.3, 4.0, 5.9], "r²SCAN+rVV10": [1.48, 1.48, 1.7, 4.3, 6.1], "optB88-vdW": [1.44, 1.44, 2.0, 4.6, 6.4], "RPBE": [0.38, 0.38, 13.0, 13.1, 13.1], "log10_prefactor": 17.3}]}, "the_precursor_alone": {"about": "One dose and purge of the precursor on the clean face at 400 °C, in rev-vdW-DF2's simulation.", "gases_given_off_less_taken_up_per_nm2": {"TiI4(g)": -1.9, "TiI3(g)": 0.73, "I2(g)": 0.0071}, "left_on_each_nm2": {"I*": 1.9, "TiI3*": 1.2, "Si*": 0.32}, "doubt": "For its gases to leave at 400 °C, the model's crowding has to weaken their binding: TiI3's by at least 1.2 eV. On a real face they may stay, or react in another way.", "one_of_its_routes": "TiI4(g) → TiI3* + I*", "steps": [{"step": "TiI4(g) → TiI4*", "values": "as above"}, {"step": "TiI4* → TiI3* + I*", "values": "as above"}]}, "by_thermodynamics": {"about": "Each reactant's most favourable overall reaction by itself or with the film, whatever its rate, among the calculated solids and this network's gases, by rev-vdW-DF2's free energy at 300 °C.", "TiI4": "none", "SiH2Cl2": {"reaction": "2 TiSi(s) + SiH2Cl2(g) → 3/2 TiSi2(s) + 1/2 TiCl4(g) + H2(g)", "electronic energy, and free energy at 200, 300 and 400 °C with each gas at 1 bar, in eV": {"rev-vdW-DF2": [-0.42, -0.69, -0.74, -0.79], "r²SCAN+rVV10": [-0.25, -0.52, -0.57, -0.62], "optB88-vdW": [-0.25, -0.52, -0.57, -0.62], "RPBE": [-0.28, -0.55, -0.6, -0.65]}, "agreement": "The functionals agree on the sign at 300 °C, where they differ by up to 0.17 eV, or 27% of its mean size."}}, "decomposition_in_the_gas": {"method": "Single points in Gaussian bases in our DFT code, on PBE0-D3(BJ) structures, for the single steps that a search with the learned potential OrbMol-v2 found likeliest. Saddles have transition-state theory's rates, and bonds that break without one a ceiling, from rejoining at every collision. The rates are for 10 Pa of the vapour in 100 Pa of N2, and are forward ones alone, so less is lost where the products rejoin. Surfaces, chains and routes of several steps aren't counted, and can be far faster. Against 5 measured rates of silanes' and aluminium alkyls' eliminations at high pressure, the rates were off by a mean factor of 18.1 in ωB97M-V, 19.8 in PBE0-D3(BJ) and 86.0 in r²SCAN-D4. As free-energy barriers, in ωB97M-V, 8 differences between them of over 0.2 eV (0.68 on average) were 29% off, and 100% had the right sign. So ωB97M-V missed our pass mark (tenfold, with differences under 50% off and 85% right in sign). No transition metal's rate was checked, nor the slowing at low pressure. These rates aren't in the simulation.", "TiI4": {"fastest_at_400_°C": "TiI4 → TiI3 + I", "doubts": ["Some of these results are doubtful; see the notes after them."], "log10 of a ceiling on the calculated channels' forward rate per second at 200, 300 and 400 °C": {"ωB97M-V": [-5.8, -2.7, -0.6], "PBE0-D3(BJ)": [-9.5, -5.7, -3.1], "r²SCAN-D4": [-12.3, -7.9, -4.9], "ωB97M(2)": [-12.8, -8.3, -5.2], "CCSD(T)": [-11.4, -7.2, -4.3]}, "notes_on_the_results": {"doubts": ["ωB97M-V's energy of TiI4 → TiI3 + I is 59 kJ/mol below CCSD(T)'s 280 (both electronic), so the main value is unsure."]}}, "SiH2Cl2": {"fastest_at_400_°C": "SiH2Cl2 → SiHCl + HCl", "log10 of the calculated channels' forward rate per second at 200, 300 and 400 °C": {"ωB97M-V": [-18.9, -13.3, -9.4], "PBE0-D3(BJ)": [-17.4, -12.1, -8.4], "r²SCAN-D4": [-18.2, -12.7, -8.9], "ωB97M(2)": [-19.7, -14.0, -10.0], "CCSD(T)": [-19.3, -13.6, -9.7]}}}}, "simulated_growth": {"about": "Simulated every 25 °C. Growth is the metal's atoms a nm² in the last cycle, and counts from 0.15. It's unlimited, as in chemical vapour deposition, if it's over 30 or if a dose of the precursor by itself still deposits over a quarter as much after 200 to 1,900 s of it, on the shared steps, which lack any traps or routes that this cycle's add. That deposit may then still be changing, by tenfold or more. What one reactant deposits otherwise is named at about that share, and etching is a net loss of the metal. Such rates assume an endless supply of gas. Self-limited growth needn't be saturated, since the cycle may clear the residues that stop a reactant by itself. A window is where growth is self-limited, the metal's share of the deposit is within 9 at.% of the film's, the precursor doesn't go on depositing with its residues, and no foreign solid is named. One is named only if it's favoured at the end of every dose (in unlimited growth, of the precursor's), among the elements and the incomplete set of compounds, nearly all binary, that were calculated. The face also has to hold over one atom a nm² of each of its foreign elements, even if only in whole ligands, so a solid may be favoured within a window too. Of several, the one that gains most for each of its atoms is named, though another may be more stable. Where the cycles swing, and no solid passes that test in all of them, one that passes it in over half of them is named. All four functionals put every checked deposition from a halide, a carbonyl or RuO4 too far uphill, by about half of its enthalpy's mean size, so a lack of growth, or etching, may be false even where they agree.", "rev-vdW-DF2": {"outcomes": {"50 to 400 °C": "no growth of TiSi", "425 to 550 °C": "self-limited growth, off the film's composition", "575 °C": "self-limited growth, off the film's composition; a dose converts or removes nearly all of the main solid within reach, so the amounts may depend on that assumed depth", "600 °C": "no growth of TiSi; a dose converts or removes nearly all of the main solid within reach, so the amounts may depend on that assumed depth", "625 to 650 °C": "etching; a dose converts or removes nearly all of the main solid within reach, so the amounts may depend on that assumed depth"}, "°C": [100, 150, 200, 250, 300, 350, 400], "Ti in a cycle": [0, 0, 0, 0, 0, 0, 0.041], "Si in a cycle": [0, 0, 0, 0, 0, 0, 0.082], "Ti from the precursor alone": [0, 0, 0, 0, 0, 0, 0], "at_400_°C_where_the_cycles_give_no_growth": {"left_on_each_nm2": {"Si*": 14, "TiI3*": 1.9, "I*": 0.33}, "most_limiting_step": "HI* → HI(g), in the dose and purge of SiH2Cl2. Its barrier on the bare face is 0.67 eV. Made ten times faster both ways, it raises the growth a few cycles later from 0.041 to 0.3, the most of 25 tried that pile up no residue. Over the last 20 of 200 more cycles the mean growth is 0.3 with that haste, and 0.041 without."}}, "r²SCAN+rVV10": {"outcomes": {"50 to 475 °C": "no growth of TiSi", "500 to 525 °C": "no growth of TiSi; a dose converts or removes nearly all of the main solid within reach, so the amounts may depend on that assumed depth", "550 to 650 °C": "etching; a dose converts or removes nearly all of the main solid within reach, so the amounts may depend on that assumed depth"}, "°C": [100, 150, 200, 250, 300, 350, 400], "Ti in a cycle": [0, 0, 0, 0, 0, 0, 0], "Si in a cycle": [0, 0, 0, 0, 0, 0, 0], "Ti from the precursor alone": [0, 0, 0, 0, 0, -0.0055, -0.042], "where_the_layer_swings_from_cycle_to_cycle_so_that_the_last_ones'_mean_is_given": "300 °C", "at_400_°C_where_the_cycles_give_no_growth": {"left_on_each_nm2": {"Si*": 14, "TiI3*": 1.7, "I*": 0.93}, "most_limiting_step": "TiI* → Ti* + I*, in the dose and purge of SiH2Cl2. Its barrier on the bare face is 1.16 eV. Made ten times faster both ways, it raises the growth a few cycles later from 0.0006 to 0.0061, the most of 26 tried that pile up no residue. Over the last 20 of 200 more cycles the mean growth is 0.0061 with that haste, and 0.0006 without. It makes a bare adatom, which real growth may not need."}}, "optB88-vdW": {"outcomes": {"50 to 400 °C": "no growth of TiSi", "425 to 450 °C": "self-limited growth, off the film's composition", "475 to 525 °C": "self-limited growth, off the film's composition; a dose converts or removes nearly all of the main solid within reach, so the amounts may depend on that assumed depth", "550 °C": "no growth of TiSi; a dose converts or removes nearly all of the main solid within reach, so the amounts may depend on that assumed depth", "575 to 650 °C": "etching; a dose converts or removes nearly all of the main solid within reach, so the amounts may depend on that assumed depth"}, "°C": [100, 150, 200, 250, 300, 350, 400], "Ti in a cycle": [0, 0, 0, 0, 0, 0, 0.074], "Si in a cycle": [0, 0, 0, 0, 0, 0, 0.15], "Ti from the precursor alone": [0, 0, 0, 0, 0, 0, -0.0053], "at_400_°C_where_the_cycles_give_no_growth": {"left_on_each_nm2": {"Si*": 14, "TiI3*": 2.0, "I*": 0.25}, "most_limiting_step": "HI* → HI(g), in the dose and purge of SiH2Cl2. Its barrier on the bare face is 0.70 eV. Made ten times faster both ways, it raises the growth a few cycles later from 0.074 to 0.35, the most of 24 tried that pile up no residue. Over the last 20 of 200 more cycles the mean growth is 0.35 with that haste, and 0.074 without."}}, "RPBE": {"outcomes": {"50 to 375 °C": "no growth of TiSi", "400 °C": "no growth of TiSi; a dose converts or removes nearly all of the main solid within reach, so the amounts may depend on that assumed depth", "425 to 650 °C": "etching; a dose converts or removes nearly all of the main solid within reach, so the amounts may depend on that assumed depth"}, "°C": [100, 150, 200, 250, 300, 350, 400], "Ti in a cycle": [0, 0, 0, 0, 0, 0, 0], "Si in a cycle": [0, 0, 0, 0, 0, 0, 0], "Ti from the precursor alone": [0, 0, 0, 0, -0.0096, -0.053, "etches all within reach"], "at_400_°C_where_the_cycles_give_no_growth": {"left_on_each_nm2": {"Si*": 14}}}, "rev-vdW-DF2, if every adsorbate crowds every other": {"50 to 475 °C": "no growth of TiSi", "500 to 550 °C": "self-limited growth, off the film's composition", "575 °C": "self-limited growth, off the film's composition; a dose converts or removes nearly all of the main solid within reach, so the amounts may depend on that assumed depth", "600 to 650 °C": "etching; a dose converts or removes nearly all of the main solid within reach, so the amounts may depend on that assumed depth"}, "rev-vdW-DF2, if a metal atom can join or leave the film with one halogen, as at a kink": {"50 to 275 °C": "no growth of TiSi", "300 to 550 °C": "self-limited growth, off the film's composition", "575 to 650 °C": "etching; a dose converts or removes nearly all of the main solid within reach, so the amounts may depend on that assumed depth"}}, "one_simulated_cycle": {"about": "Cycle 7 of rev-vdW-DF2's simulation at 425 °C, on each nm². Only the largest amounts are given.", "doses": [{"dose": "TiI4", "gases_given_off_less_taken_up": {"TiI4(g)": -1.5, "TiI3(g)": 1.3, "SiI2(g)": 0.45, "SiI4(g)": 0.054, "I2(g)": 0.028, "I(g)": 0.015}, "left_after_its_purge": {"Si*": 14, "TiI3*": 1.9, "I*": 0.79}, "change_in_solids": {"TiSi2(s)": -0.3, "TiSi(s)": 0.22}}, {"dose": "SiH2Cl2", "gases_given_off_less_taken_up": {"SiH2Cl2(g)": -2400, "H2(g)": 2400, "SiCl2(g)": 2400, "SiHCl3(g)": 1.4, "HI(g)": 0.94, "HCl(g)": 0.49, "SiH3Cl(g)": 0.081}, "left_after_its_purge": {"Si*": 14, "TiI3*": 1.6, "I*": 0.48}, "change_in_solids": {"TiSi2(s)": 0.51, "TiSi(s)": -0.21}}]}, "simulated_window_up_to_400_°C": {"rev-vdW-DF2": "none", "r²SCAN+rVV10": "none", "optB88-vdW": "none", "RPBE": "none", "agreement": "No functional has one.", "rev-vdW-DF2, if every adsorbate crowds every other": "none", "rev-vdW-DF2, if a metal atom can join or leave the film with one halogen, as at a kink": "none"}}